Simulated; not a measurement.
{"formula": "Ba3SnGe2O8", "space_group": "P-3m1", "property": "elastic stiffness", "method": {"name": "r²SCAN, from the stresses under strains of about 1% with the atoms relaxed, at 0 K", "program": "dft", "known_error": "In our tests of r²SCAN on semiconductors and insulators without moments, the bulk modulus was typically 6% from the measured one (167 crystals), and the shear modulus 4%, mostly too high (57)."}, "notes": ["The constants are the independent ones, in Voigt's notation, with x along a and y in the plane of a and b.", "The first three moduli are a polycrystal's, as Hill's means of Reuss's and Voigt's bounds, and they give the sound speeds and the Debye temperature. The hydrostatic bulk modulus is a single crystal's, in the limit of zero pressure. The minimum conductivity is Cahill's estimate of what vibrations alone would carry in the same solid fully disordered, at high temperature, and isn't the crystal's.", "An elastically stable crystal can still have unstable vibrations.", "The values leave out spin–orbit coupling.", "The remaining notes are on the crystal's structure and ground state.", "The gap in r²SCAN is typically 20 to 30% too narrow, by our tests.", "With spin–orbit coupling a gap in r²SCAN is usually too narrow, so it needn't be nearer the real one than the gap without."], "values": {"bulk_modulus_GPa": 75.1, "shear_modulus_GPa": 26.3, "young_modulus_GPa": 70.7, "poisson_ratio": 0.34, "elastically_stable": true, "elastic_constants_GPa": {"C11": 107, "C12": 54.8, "C13": 52.3, "C33": 149, "C44": 27.2, "C14": -12.7}, "density_g_per_cm3": 5.69, "hydrostatic_bulk_modulus_GPa": 74.4, "bulk_modulus_bounds_GPa": [74.4, 75.8], "shear_modulus_bounds_GPa": [23.0, 29.7], "universal_anisotropy_index": 1.5, "bulk_over_shear_modulus": 2.85, "young_moduli_along_x_y_z_GPa": [61.4, 61.4, 115], "linear_compressibilities_along_x_y_z_per_TPa": [5.17, 5.17, 3.09], "longitudinal_sound_speed_km_per_s": 4.4, "transverse_sound_speed_km_per_s": 2.15, "mean_sound_speed_km_per_s": 2.42, "debye_temperature_K": 281, "minimum_lattice_thermal_conductivity_W_per_m_K": 0.74}, "structure": {"cell": {"a": 5.957, "c": 7.64}, "sites": [["Ba", "1a", 0, 0, 0], ["Ba", "2d", "1/3", "2/3", 0.3379], ["Sn", "1b", 0, 0, 0.5], ["Ge", "2d", "1/3", "2/3", 0.7967], ["O", "2d", "1/3", "2/3", 0.0225], ["O", "6i", 0.1753, 0.8247, 0.7051]], "relaxed_in": "r²SCAN", "starting_structure": "a calculated one from the Alexandria database"}, "ground_state": {"method": "r²SCAN", "program": "dft", "energy_above_hull_meV_per_atom": 122, "magnetic_order": "none"}, "run_times": {"this_property": ["r²SCAN relaxation in a fixed cell for the elastic constants, 5 runs (14 atoms, 100 k-points): from 7 s (4 steps) to 15 s (5 steps) on 16 vCPUs, summing to 61 s."]}}